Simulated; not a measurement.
{"material": "amorphous SiO₂/largely crystalline HfO₂ with an oxide layer of 75% Lu and 25% La", "family": "dipole layers between amorphous silica and largely crystalline hafnia", "design": {"dopant": "La", "codopant": "Lu", "share": 75}, "added_cations_1e14_per_cm2": {"La": 1.81, "Lu": 5.44}, "method": "Learned potentials made this structure. NEP89 quenched the two films, and PET-MAD relaxed them, and then, with every mass set to 25 u, melted the middle of the stack at 5000 K, held it at 3200 K for 4.5 ps, cooled it to 1400 K in 9 ps and then to 100 K, and relaxed it. r²SCAN at 500 eV (PAW, Γ point, dipole correction) then relaxed it for up to 12 steps, towards 0.12 eV/Å. Atoms tagged 0 stayed where the potentials put them, and those tagged 2 moved as one body. The undoped stacks' and crystalline oxides' values were calculated beforehand in the DFT code, with the same PAW files. A threshold shift is the vacuum step of a blank, which is the same stack with a layer of HfO₂, less this stack's.", "check_against_measurements": "This method missed its check: for six elements, differences between mean shifts were 0.32 V off, where 0.25 was allowed and predicting no change gives 0.44. That supports a large change's direction, and not its size. The other quantities are unchecked. No measured shift was compared for Lu.", "limits": "There is no silicon channel, gate metal or fixed charge, and the layer was put at the interface by hand. The potentials have no explicit long-range electrostatics. PET-MAD's energies favour large dipoles more than r²SCAN's do, so it probably exaggerates differences between layers. The slab's free faces can set its gap. The melt's height is fixed by an assumed volume for each oxide, which the added thickness mostly repeats.", "note": "This is one small glass. Its step scatters from glass to glass by 0.6 to 1.2 V, depending on the layer, so only the mean of many is a prediction. A state's shares are as the DFT code divides it among the atoms, and another division would give other shares.", "zero_of_the_shifts": "The blank only adds HfO₂ to HfO₂, which should shift nothing, yet its vacuum step lies 0.26 ± 0.05 V from that of the stack with no layer, for an unknown cause. So the zero of these shifts is unsure by about that much, and those from the blank were mostly more negative than the measured ones.", "threshold_shift_of_all_cells_V": {"mean": -0.294, "standard_error": 0.073, "cells": 128, "mean_from_the_stack_with_no_layer": -0.029}, "r2SCAN": {"vacuum_step_hafnia_less_silica_eV": -0.252, "slab_gap_eV": 4.075, "highest_filled_state_shares": {"O": 0.85, "Si": 0.01, "Hf": 0.0, "Lu": 0.13, "La": 0.0}, "lowest_empty_state_shares": {"O": 0.63, "Si": 0.18, "Hf": 0.01, "Lu": 0.19, "La": 0.0}, "threshold_shift_V": -0.516, "largest_force_left_eV_per_angstrom": 0.271, "dopants": {"La": {"effective_coordination_number": 5.43, "oxygen_bond_angstrom": 2.414, "share_of_its_oxygens_on_Si": 0.4, "share_of_its_oxygens_on_Hf": 0.7}, "Lu": {"effective_coordination_number": 5.07, "oxygen_bond_angstrom": 2.177, "share_of_its_oxygens_on_Si": 0.61, "share_of_its_oxygens_on_Hf": 0.46}}, "Si_O_Si_bridges": 39, "oxygens_on_one_Si": 18, "O_O_bonds": 0}, "structure_from_the_learned_potentials": {"cell_angstrom": [10.5, 10.5, 29.0], "elements": "O Si Si O O Si Si O O Si O O O O O O Si Si O O O O O Si O O O O O Si O O Si Si Si O O O O O Si O Si O O Si O Si O O O O O O Si Si Si O Si O Si O O O O O Si Si Si O O O O O Hf O O O O O Hf O Hf O Hf O O O O Hf O O O O O Hf O Hf Hf O Hf O O Hf Hf O O O O Hf O O Hf O O Hf Hf O Hf Hf O Hf Hf O O O Hf O O O O Hf O Hf O O Hf Hf O O O O O O O Lu Lu O O O O O O O La Lu Lu O O O O La Lu Lu", "tags": "10001001011011011111001100001111101001110010110010011001110010110010011122221221212122121122222112222121121211221221121211111121211221122211111111111111111111111111", "positions_angstrom": [[3.017, 4.26, 9.722], [0.858, 0.258, 6.414], [0.683, 7.931, 6.066], [0.767, 7.976, 7.696], [7.205, 4.638, 12.778], [5.648, 7.048, 6.32], [1.409, 3.101, 6.479], [4.327, 5.545, 13.785], [6.904, 7.275, 5.268], [1.671, 4.023, 16.155], [10.186, 0.064, 12.495], [8.52, 2.298, 7.941], [8.91, 5.678, 14.34], [6.359, 0.024, 11.792], [2.857, 6.079, 7.786], [3.121, 0.29, 12.029], [2.096, 7.44, 11.752], [8.638, 4.382, 13.412], [9.962, 4.22, 12.344], [2.128, 9.391, 9.923], [10.346, 3.455, 6.221], [1.143, 9.414, 5.532], [1.817, 4.648, 14.579], [9.939, 8.997, 12.473], [4.306, 6.373, 5.664], [8.108, 4.556, 6.72], [7.948, 8.412, 7.353], [8.141, 2.042, 5.468], [6.842, 9.36, 9.395], [7.792, 2.727, 9.307], [0.584, 5.17, 9.784], [2.494, 6.856, 10.284], [3.442, 9.741, 13.27], [8.178, 8.204, 5.732], [6.141, 0.172, 10.278], [1.36, 10.481, 7.937], [1.685, 6.778, 5.538], [1.015, 2.853, 10.753], [4.64, 10.281, 9.814], [0.627, 8.113, 11.812], [8.206, 0.493, 6.022], [6.148, 6.028, 7.469], [9.056, 9.566, 15.162], [6.993, 0.261, 7.117], [1.903, 6.184, 12.758], [3.151, 0.072, 10.404], [1.627, 2.932, 8.066], [8.802, 3.104, 6.545], [10.013, 9.265, 9.516], [5.395, 8.51, 7.05], [6.852, 3.969, 8.971], [8.992, 3.266, 10.245], [3.286, 8.327, 12.407], [9.749, 0.4, 6.536], [2.838, 5.842, 6.192], [2.166, 2.875, 9.584], [10.342, 3.992, 10.747], [7.744, 10.142, 14.385], [6.639, 9.308, 7.785], [1.596, 1.596, 5.846], [2.836, 5.855, 14.088], [2.412, 4.269, 5.906], [4.879, 9.795, 13.956], [6.842, 1.516, 9.756], [9.667, 7.594, 5.542], [8.064, 9.692, 5.027], [2.206, 5.612, 9.306], [0.899, 9.18, 8.787], [7.376, 5.182, 8.037], [8.341, 6.083, 8.934], [9.832, 8.528, 14.087], [2.963, 1.538, 9.78], [4.686, 6.522, 22.162], [4.356, 8.271, 23.973], [3.208, 10.022, 23.547], [7.165, 4.772, 23.926], [6.182, 4.394, 16.063], [9.609, 8.274, 23.97], [7.208, 10.025, 21.967], [6.093, 1.216, 16.462], [0.544, 1.272, 22.44], [0.891, 3.31, 18.354], [5.801, 4.771, 22.448], [8.651, 1.428, 19.852], [3.211, 3.021, 23.544], [1.913, 4.777, 23.923], [3.056, 4.418, 16.838], [7.214, 6.516, 21.965], [0.405, 6.567, 18.561], [7.785, 10.056, 19.862], [4.684, 3.022, 22.154], [4.682, 10.024, 22.162], [9.935, 6.525, 22.157], [1.912, 1.272, 23.913], [9.608, 4.777, 23.973], [2.048, 9.907, 19.735], [3.986, 10.26, 19.385], [8.464, 6.522, 23.55], [5.799, 1.274, 22.451], [9.606, 1.268, 23.968], [8.462, 3.023, 23.555], [5.952, 8.193, 20.38], [1.958, 3.026, 21.96], [2.16, 3.198, 19.849], [2.291, 8.919, 16.179], [7.214, 3.022, 21.968], [4.246, 8.965, 16.772], [9.934, 3.026, 22.164], [1.232, 1.239, 20.134], [7.286, 2.859, 16.259], [9.928, 10.022, 22.152], [7.167, 8.272, 23.918], [9.932, 4.792, 18.451], [1.958, 10.019, 21.96], [1.963, 6.521, 21.96], [7.475, 3.029, 19.898], [7.202, 6.396, 19.739], [4.353, 1.276, 23.972], [4.856, 8.406, 18.709], [3.21, 6.521, 23.548], [0.707, 4.754, 20.357], [5.191, 1.185, 18.465], [1.849, 6.511, 19.906], [1.702, 10.115, 17.739], [8.751, 3.186, 17.594], [2.303, 9.946, 14.439], [0.549, 4.776, 22.446], [2.97, 7.901, 18.998], [1.915, 8.274, 23.917], [0.435, 8.086, 16.454], [0.875, 8.364, 20.378], [8.462, 10.021, 23.549], [7.165, 1.276, 23.928], [9.51, 8.001, 18.012], [9.4, 9.919, 18.6], [4.355, 4.768, 23.967], [0.548, 8.275, 22.442], [5.797, 8.273, 22.448], [2.454, 7.101, 15.101], [6.124, 1.262, 20.258], [6.017, 4.718, 20.295], [8.378, 8.764, 16.399], [6.273, 2.978, 18.253], [5.668, 6.591, 18.31], [8.636, 3.04, 14.432], [0.212, 6.497, 15.013], [6.731, 8.94, 13.026], [3.721, 2.482, 18.804], [1.24, 2.483, 15.836], [8.557, 4.719, 19.966], [8.424, 8.071, 19.841], [9.97, 0.344, 15.529], [3.184, 5.001, 19.645], [8.424, 6.269, 17.966], [10.419, 1.301, 17.747], [8.54, 7.932, 9.747], [6.169, 9.525, 15.91], [0.332, 4.958, 16.503], [6.418, 9.844, 18.294], [8.536, 8.399, 11.833], [6.394, 7.715, 14.687], [0.294, 1.793, 13.828], [6.279, 5.69, 14.4], [4.711, 4.584, 18.14]]}, "structure_after_r2SCAN": {"cell_angstrom": [10.5, 10.5, 29.0], "elements": "O Si Si O O Si Si O O Si O O O O O O Si Si O O O O O Si O O O O O Si O O Si Si Si O O O O O Si O Si O O Si O Si O O O O O O Si Si Si O Si O Si O O O O O Si Si Si O O O O O Hf O O O O O Hf O Hf O Hf O O O O Hf O O O O O Hf O Hf Hf O Hf O O Hf Hf O O O O Hf O O Hf O O Hf Hf O Hf Hf O Hf Hf O O O Hf O O O O Hf O Hf O O Hf Hf O O O O O O O Lu Lu O O O O O O O La Lu Lu O O O O La Lu Lu", "tags": "10001001011011011111001100001111101001110010110010011001110010110010011122221221212122121122222112222121121211221221121211111121211221122211111111111111111111111111", "positions_angstrom": [[3.16, 4.095, 9.642], [0.858, 0.258, 6.414], [0.683, 7.931, 6.066], [0.767, 7.976, 7.696], [7.545, 4.117, 12.904], [5.648, 7.048, 6.32], [1.409, 3.101, 6.479], [4.771, 5.115, 13.596], [6.904, 7.275, 5.268], [2.221, 3.479, 16.037], [10.428, -0.446, 12.519], [8.52, 2.298, 7.941], [9.245, 5.186, 14.493], [7.098, -0.182, 11.736], [2.857, 6.079, 7.786], [2.967, 0.138, 12.153], [2.308, 7.122, 11.76], [8.997, 3.915, 13.512], [10.248, 3.97, 12.374], [2.207, 9.322, 9.875], [10.346, 3.455, 6.221], [1.143, 9.414, 5.532], [2.337, 4.142, 14.47], [10.156, 8.497, 12.471], [4.306, 6.373, 5.664], [8.108, 4.556, 6.72], [7.948, 8.412, 7.353], [8.141, 2.042, 5.468], [6.819, 9.346, 9.377], [7.823, 2.74, 9.334], [0.75, 5.057, 9.838], [2.796, 6.638, 10.299], [3.588, 9.507, 13.236], [8.178, 8.204, 5.732], [6.355, 0.136, 10.431], [1.36, 10.481, 7.937], [1.685, 6.778, 5.538], [1.105, 2.653, 10.655], [4.786, 10.234, 10.334], [0.787, 7.644, 11.676], [8.206, 0.493, 6.022], [6.148, 6.028, 7.469], [9.499, 9.008, 15.167], [6.993, 0.261, 7.117], [2.228, 5.887, 12.812], [3.189, -0.032, 10.513], [1.627, 2.932, 8.066], [8.802, 3.104, 6.545], [10.037, 9.247, 9.56], [5.395, 8.51, 7.05], [6.852, 3.969, 8.971], [9.067, 3.287, 10.22], [3.406, 8.149, 12.327], [9.749, 0.4, 6.536], [2.838, 5.842, 6.192], [2.277, 2.728, 9.527], [10.491, 3.843, 10.754], [8.151, 9.628, 14.469], [6.639, 9.308, 7.785], [1.596, 1.596, 5.846], [3.301, 5.405, 14.013], [2.412, 4.269, 5.906], [5.1, 9.629, 13.675], [6.858, 1.535, 9.817], [9.667, 7.594, 5.542], [8.064, 9.692, 5.027], [2.343, 5.469, 9.302], [0.899, 9.18, 8.787], [7.376, 5.182, 8.037], [8.365, 6.082, 8.903], [10.213, 7.971, 14.061], [3.084, 1.383, 9.737], [5.324, 5.89, 22.185], [4.993, 7.639, 23.996], [3.845, 9.39, 23.57], [7.802, 4.14, 23.95], [6.658, 3.836, 16.075], [10.246, 7.642, 23.993], [7.845, 9.393, 21.99], [6.634, 0.628, 16.508], [1.181, 0.64, 22.463], [1.46, 2.705, 18.353], [6.438, 4.139, 22.471], [9.238, 0.815, 19.833], [3.848, 2.389, 23.567], [2.55, 4.145, 23.946], [3.603, 3.845, 16.741], [7.851, 5.884, 21.988], [0.996, 5.956, 18.545], [8.374, 9.426, 19.88], [5.321, 2.39, 22.177], [5.319, 9.392, 22.185], [10.572, 5.893, 22.18], [2.549, 0.64, 23.936], [10.246, 4.145, 23.996], [2.638, 9.279, 19.773], [4.569, 9.659, 19.407], [9.101, 5.89, 23.573], [6.436, 0.642, 22.475], [10.244, 0.636, 23.991], [9.099, 2.391, 23.578], [6.554, 7.576, 20.395], [2.596, 2.394, 21.984], [2.726, 2.584, 19.852], [2.81, 8.348, 16.193], [7.851, 2.39, 21.992], [4.774, 8.389, 16.808], [10.572, 2.394, 22.188], [1.825, 0.622, 20.149], [7.79, 2.303, 16.271], [10.565, 9.39, 22.175], [7.804, 7.64, 23.942], [10.512, 4.178, 18.397], [2.596, 9.387, 21.983], [2.6, 5.889, 21.983], [8.064, 2.421, 19.921], [7.791, 5.77, 19.743], [4.99, 0.644, 23.996], [5.422, 7.781, 18.752], [3.848, 5.889, 23.571], [1.303, 4.129, 20.376], [5.761, 0.59, 18.505], [2.412, 5.876, 19.927], [2.236, 9.476, 17.786], [9.325, 2.597, 17.528], [2.611, 9.513, 14.544], [1.186, 4.144, 22.469], [3.564, 7.293, 19.096], [2.552, 7.642, 23.94], [0.951, 7.498, 16.404], [1.452, 7.737, 20.403], [9.099, 9.389, 23.572], [7.802, 0.644, 23.951], [10.086, 7.377, 18.007], [9.947, 9.292, 18.58], [4.992, 4.136, 23.99], [1.185, 7.643, 22.465], [6.434, 7.641, 22.471], [3.017, 6.58, 15.116], [6.719, 0.648, 20.278], [6.632, 4.095, 20.331], [8.877, 8.147, 16.4], [6.857, 2.39, 18.266], [6.232, 5.974, 18.331], [9.109, 2.533, 14.444], [0.66, 5.938, 14.94], [6.923, 8.711, 13.046], [4.292, 1.891, 18.778], [1.776, 1.941, 15.757], [9.16, 4.094, 19.933], [9.019, 7.44, 19.849], [10.413, -0.224, 15.554], [3.748, 4.387, 19.6], [8.991, 5.665, 17.952], [10.972, 0.695, 17.768], [8.538, 7.917, 9.765], [6.76, 8.937, 16.085], [0.885, 4.392, 16.436], [6.993, 9.22, 18.324], [8.718, 7.953, 11.88], [6.66, 7.333, 14.622], [0.731, 1.214, 13.819], [6.664, 5.256, 14.464], [5.252, 3.962, 18.084]]}, "run_times": ["melt and quench of 2 cells with the learned potential PET-MAD, 64 runs (164 atoms): 2,063 to 4,478 s each on 4 vCPUs (AMD EPYC, Intel Xeon).", "r²SCAN relaxation, 128 runs (164 atoms): 134 to 1,118 s each on 16 vCPUs (AMD EPYC, Intel Xeon).", "HSE06 single point, 4 runs (164 atoms): 460 to 933 s each on 16 vCPUs (AMD EPYC, Intel Xeon)."]}